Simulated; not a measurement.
{"reaction": "TeH(OEt) → TeH(OH) + C2H4", "what": "Loss of an alkene from OEt in ethoxohydridotellurium, in the gas", "ligands": {"OEt": "ethoxo", "OH": "hydroxo"}, "about": "Each species is calculated as one uncharged molecule in vacuum, in its lowest form found, whatever its form in a real solid, liquid or vapour. Molecules are chosen to fill series, and some have never been made.", "series": ["Loss of an alkene from OEt in MH(OEt), in the gas", "Loss of an alkene from X in TeHX, in the gas"], "method": {"program": "The DFT code, in Gaussian basis sets, with all electrons and scalar relativity (X2C).", "structures": "Shapes, conformers and spins were searched with the learned potential OrbMol-v2. The lowest few of each spin were then relaxed in PBE0-D3(BJ), which also gave the harmonic vibrations. That used x2c-TZVPPall on C and H, and the energies' basis on other atoms.", "energies": "Single points on those structures, each with a search for lower electronic states, in x2c-TZVPPall (quadruple zeta from K on) with added diffuse functions, and with no counterpoise correction. Open shells are unrestricted, and so is a singlet where that lowers it. Each species has the spin that is lowest in ωB97M-V, which is the main method. ωB97M(2) is a double hybrid.", "CCSD(T)": "On restricted Hartree–Fock orbitals, in x2c-TZVPPall, plus MP2's change on going to x2c-QZVPPall with added diffuse functions. Hf to Hg instead have cc-pwCVTZ-PP and cc-pwCVQZ-PP, with core potentials. The valence is correlated, with any shells just under it, and the rest is frozen. It isn't extrapolated to a complete basis.", "thermal_terms": "An ideal gas at 1 bar, of rigid rotors with PBE0-D3(BJ)'s unscaled harmonic vibrations. The entropy of modes under about 100 cm⁻¹ is damped by Grimme's formula. Only one conformer counts, so entropies and free energies of floppy molecules are rough. All the methods share these terms, and the spin–orbit shift.", "charges_and_bond_orders": "Intrinsic charges and spin populations come from the DFT code's own form of intrinsic atomic orbitals, and bond orders are Wiberg–Mayer indices in similar orbitals.", "spin_orbit_coupling": "Its shift is that of self-consistent two-component PBE0, in a triple-zeta basis with spin–orbit core potentials on heavy atoms. A light degenerate radical has its first-order lowering instead, and a free F, Cl or Br atom has its hydride's shift plus that lowering (an atom's from the DFT code's built-in PBE atom)."}, "check_against_measurements": "This kind of step is unchecked, as the check had no such case. On 16 measured enthalpies of reductive elimination (of H2, CH4, SiH4 or a halogen, mostly from groups 13 and 14), ωB97M-V is off by a mean of 11 kJ/mol (3.7%), and passes the marks that were set beforehand.", "check_of_the_search": "Of 139 random reactions that were searched again, with 2.5 times the effort and other random starts, 0 of 263 species and 2 of 32 saddles came out over 4 kJ/mol lower. The largest fall in a barrier was 41 kJ/mol (13%). The reaction enthalpies moved by a mean of 0.1 kJ/mol (0.04%). That leaves out 1 whose repeat hadn't ended.", "products_less_reactants": {"enthalpy_at_298_K_kJ_per_mol": {"ωB97M-V": 62.1, "PBE0-D3(BJ)": 74.9, "r²SCAN-D4": 69.5, "ωB97M(2)": 65.8, "CCSD(T)": 60.0}, "agreement": "The 5 values agree on its sign. They span 15 kJ/mol, or 24% of ωB97M-V's.", "its_parts_kJ_per_mol": {"ωB97M-V electronic energy": 72.9, "spin–orbit shift": 0.0, "PBE0-D3(BJ) zero-point energy": -14.1, "heating to 298 K": 3.4}, "PBE0-D3(BJ)_entropy_at_298_K_J_per_mol_K": 152, "ωB97M-V_Gibbs_energy_at_1_bar_kJ_per_mol": {"298 K": 17, "500 K": -15, "700 K": -46}, "D3(BJ)_dispersion's_part_of_PBE0's_value_kJ_per_mol": 7.0}, "barrier": {"path": "One step, in the reactant's spin, in which a hydrogen moves from the alkyl group's second carbon to the ligand's donor atom, whose bond to that group breaks. No other mechanism was searched, and one may be faster.", "search": "It's the lowest found in 24 tries with the learned potential OrbMol-v2, refined in PBE0-D3(BJ). It was followed downhill to both sides in PBE0-D3(BJ) too.", "check_against_measurements": "This kind of step is unchecked, as the check had no such case. A check on 9 measured activation energies (of β-hydride elimination from alkyls of B, Al and Ga, and of the decay of SiH4, Si2H6 and GeH4) missed its marks, as only 5 gave a saddle in PBE0. With ωB97M-V added for such saddles, 9 of the same cases give one, and ωB97M-V is off by a mean of 10 kJ/mol (6.3%), and most on Si2H6, whose saddle lies under its products. Its changes between like molecules are 83% off, and too few are clear for a verdict.", "from_the_separate_reactants_to_the_saddle_without_tunnelling": {"enthalpy_at_298_K_kJ_per_mol": {"ωB97M-V": 252.8, "PBE0-D3(BJ)": 231.0, "r²SCAN-D4": 213.3, "ωB97M(2)": 251.4, "CCSD(T)": 245.2}, "agreement": "The 5 values agree on its sign. They span 40 kJ/mol, or 16% of ωB97M-V's.", "its_parts_kJ_per_mol": {"ωB97M-V electronic energy": 273.1, "spin–orbit shift": -0.4, "PBE0-D3(BJ) zero-point energy": -20.5, "heating to 298 K": 0.6}, "PBE0-D3(BJ)_entropy_at_298_K_J_per_mol_K": 4, "ωB97M-V_Gibbs_energy_at_1_bar_kJ_per_mol": {"298 K": 252, "500 K": 250, "700 K": 249}, "D3(BJ)_dispersion's_part_of_PBE0's_value_kJ_per_mol": -0.4}, "saddle_in_PBE0-D3(BJ)": {"imaginary_wavenumber_cm⁻¹": 1244, "breaking": [{"bond": "C–H", "length_Å": 1.606, "order": 0.29}, {"bond": "O–C", "length_Å": 1.633, "order": 0.66}], "forming": [{"bond": "O–H", "length_Å": 1.114, "order": 0.53}], "moving_hydrogen's_intrinsic_charge_e": 0.34, "centre's_intrinsic_charge_e": 0.29, "atoms_Å": "Te 0.000 0.000 0.000; H -0.392 -0.996 1.271; C -3.156 -1.749 -2.343; C -1.768 -2.011 -2.133; O -1.547 -0.712 -1.169; H -3.473 -1.301 -3.276; H -2.638 -0.593 -1.356; H -3.890 -2.339 -1.809; H -1.073 -1.841 -2.950; H -1.484 -2.848 -1.502"}}, "rates": {"method": "Transition-state theory for this one path, with no tunnelling or recrossing. It's capped where the step or its reverse would outrun the collisions of hard spheres 5 Å across. It's the forward rate alone, in the high-pressure limit, so a small molecule at a reactor's pressure can be far slower, and a surface far faster. The rates aren't checked against measurements, and an error of 10 kJ/mol changes one 8-fold at 300 °C. The methods share their entropies, whose error can be tenfold too, and isn't in the spread.", "200 °C": {"log10_of_the_rate_per_s": {"ωB97M-V": -14.7, "PBE0-D3(BJ)": -12.3, "r²SCAN-D4": -10.3, "ωB97M(2)": -14.5, "CCSD(T)": -13.8}, "spread_across_methods_in_powers_of_ten": 4.4, "in_ωB97M-V": {"set_by": "the saddle", "ΔH_kJ_per_mol": 254, "log10_of_the_prefactor_of_exp(−ΔH/RT)_per_s": 13.4}}, "300 °C": {"log10_of_the_rate_per_s": {"ωB97M-V": -9.7, "PBE0-D3(BJ)": -7.7, "r²SCAN-D4": -6.1, "ωB97M(2)": -9.6, "CCSD(T)": -9.0}, "spread_across_methods_in_powers_of_ten": 3.6, "in_ωB97M-V": {"set_by": "the saddle", "ΔH_kJ_per_mol": 254, "log10_of_the_prefactor_of_exp(−ΔH/RT)_per_s": 13.5}}, "400 °C": {"log10_of_the_rate_per_s": {"ωB97M-V": -6.2, "PBE0-D3(BJ)": -4.5, "r²SCAN-D4": -3.1, "ωB97M(2)": -6.1, "CCSD(T)": -5.6}, "spread_across_methods_in_powers_of_ten": 3.1, "in_ωB97M-V": {"set_by": "the saddle", "ΔH_kJ_per_mol": 255, "log10_of_the_prefactor_of_exp(−ΔH/RT)_per_s": 13.6}}}, "species": [{"species": "TeH(OEt)", "name": "ethoxohydridotellurium", "formula": "C2H6OTe", "spin": "singlet", "starts_relaxed": {"by the learned potential": 32, "by DFT, until clearly higher": 3}, "in_PBE0-D3(BJ)": {"bonds_to_the_centre": [{"ligand": "H", "count": 1, "distances_Å": {"Te–H": 1.669}, "bond_order": 0.96, "relaxed_force_constant_N_per_m": 259, "ligand's_intrinsic_charge_e": -0.04}, {"ligand": "OEt", "count": 1, "distances_Å": {"Te–O": 1.955}, "bond_order": 0.82, "relaxed_force_constant_N_per_m": 320, "ligand's_intrinsic_charge_e": -0.41}], "angles_degrees": {"H–Te–O": [95]}, "centre's_charge_e": {"intrinsic": 0.45, "Bader": 0.78}, "dipole_moment_D": 1.15, "highest_filled_level_eV": -6.32, "orbital_gap_eV": 4.64, "zero_point_energy_kJ_per_mol": 200.6, "entropy_at_298_K_J_per_mol_K": 339, "strongest_harmonic_infrared_bands_[cm⁻¹,km/mol]": [[640, 38], [1084, 93], [1133, 68], [2100, 65], [3004, 34]], "atoms_Å": "Te 0.000 0.000 0.000; H 0.983 -0.357 -1.300; C -3.549 -0.734 -2.150; C -2.252 -1.077 -1.461; O -1.642 0.140 -1.053; H -4.045 -1.646 -2.489; H -3.367 -0.097 -3.016; H -4.218 -0.207 -1.469; H -1.585 -1.619 -2.144; H -2.430 -1.724 -0.594"}}, {"species": "TeH(OH)", "name": "hydrido(hydroxo)tellurium", "formula": "H2OTe", "spin": "singlet", "starts_relaxed": {"by the learned potential": 24, "by DFT, until clearly higher": 3}, "in_PBE0-D3(BJ)": {"bonds_to_the_centre": [{"ligand": "H", "count": 1, "distances_Å": {"Te–H": 1.667}, "bond_order": 0.96, "relaxed_force_constant_N_per_m": 261, "ligand's_intrinsic_charge_e": -0.03}, {"ligand": "OH", "count": 1, "distances_Å": {"Te–O": 1.964}, "bond_order": 0.84, "relaxed_force_constant_N_per_m": 325, "ligand's_intrinsic_charge_e": -0.42}], "angles_degrees": {"H–Te–O": [95]}, "centre's_charge_e": {"intrinsic": 0.45, "Bader": 0.78}, "dipole_moment_D": 1.42, "highest_filled_level_eV": -6.46, "orbital_gap_eV": 4.57, "zero_point_energy_kJ_per_mol": 52.3, "entropy_at_298_K_J_per_mol_K": 272, "strongest_harmonic_infrared_bands_[cm⁻¹,km/mol]": [[392, 68], [616, 62], [1030, 48], [2110, 64], [3883, 104]], "atoms_Å": "Te 0.000 0.000 0.000; H -1.595 0.044 0.483; O 0.729 -0.333 1.793; H 0.894 0.516 2.210"}}, {"species": "C2H4", "name": "ethylene", "formula": "C2H4", "smiles": "C=C", "spin": "singlet"}], "run_times": ["search over shapes, conformers and spins, with the learned potential OrbMol-v2, 3 runs (4 to 10 atoms): 14 to 55 s each on 4 vCPUs (AMD EPYC).", "PBE0-D3(BJ) relaxations and vibrations, in the DFT code, 3 runs (4 to 10 atoms): 10 to 127 s each on 4 vCPUs (AMD EPYC).", "single points in four functionals, with PBE0's charges and bond orders, in the DFT code, 4 runs (4 to 10 atoms): 17 to 172 s each on 4 vCPUs (AMD EPYC).", "PBE0 single points without and with spin–orbit coupling, in the DFT code, 4 runs (4 to 10 atoms): 3 to 15 s each on 4 vCPUs (AMD EPYC).", "CCSD(T) in a triple-zeta basis, and MP2 in a quadruple-zeta one, in the DFT code, 2 runs (10 atoms): 24 to 34 s each on 16 vCPUs (AMD EPYC).", "CCSD(T) in a triple-zeta basis, and MP2 in a quadruple-zeta one, in the DFT code, 2 runs (4 to 6 atoms): 5 to 12 s each on 4 vCPUs (AMD EPYC).", "search for the saddle point, with the learned potential OrbMol-v2 (10 atoms): 150 s on 4 vCPUs (AMD EPYC).", "PBE0-D3(BJ) saddle search and vibrations, in the DFT code (10 atoms): 208 s on 4 vCPUs (AMD EPYC)."]}